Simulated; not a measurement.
{"formula": "AgZn4", "space_group": "Immm", "property": "optical response and colour of a metal", "method": {"name": "r²SCAN", "program": "dft", "known_error": "In our tests on 21 metals, its reflectance near 633 nm missed the measured one by 4 percentage points in the median, but by 19 to 28 in copper, TiN and AuAl₂, and in an earlier test by 38 in VN."}, "notes": ["The spectrum is that of independent particles, without local fields or spin–orbit coupling. The free electrons' damping isn't calculated, but taken as 0.1 eV. The transitions between bands are smeared by 0.1 eV, and their lifetimes, which would smooth peaks and dips, are left out.", "A reflectance is a flat surface's at normal incidence, and the colour is that of its mirror reflection in daylight. They and ε are means over polarisations. The film is free-standing and has that mean ε, and the sunlight is AM1.5G. The sphere is far smaller than the wavelength, and a value for a range is a mean over photon energy.", "r²SCAN puts the filled d bands of Ag too high, so any transitions from them begin too low, in a true metal by some tenths of an eV.", "The lowest plasmon is taken as the first energy at which ε₁ rises through zero with an ε₂ under 2, or under 5 if that zero is sharp. The strongest peak of energy loss can lie far higher. Over 8 eV ε₁ often grazes zero, so the plasmon can be many eV wide, and another zero could have counted. Its energy hasn't been tested against measurement."], "values": {"unscreened_plasma_energy_of_free_electrons_eV": 8.72, "least_unscreened_plasma_energy_over_polarisations_eV": 7.52, "polarisation_of_plasmon_and_onset": "along b", "lowest_plasmon_eV": 10.76, "interband_onset_eV": null, "reflectance_percent": {"450 nm": 77, "550 nm": 82, "633 nm": 84, "650 nm": 84}, "permittivity_at_633_nm": {"ε1": -29, "ε2": 17}, "interband_ε2": {"0.5 eV": 104, "0.75 eV": 75, "1 eV": 40, "1.25 eV": 34, "1.5 eV": 29, "2 eV": 15, "3 eV": 9.8, "5 eV": 2.1}, "plasmonic_quality_−ε1/ε2_at_633_nm": 1.7, "colour_CIELAB": {"L*": 92, "a*": 0, "b*": 3, "C*": 3}, "sunlight_absorbed_by_an_opaque_piece_percent": 16, "daylight_through_a_10_nm_film_percent": 19, "width_of_hyperbolic_range_eV": 0.0, "absorption_of_a_small_sphere_in_water_um2_per_um3": {"400 to 700 nm": 8.4, "700 to 1350 nm": 1.6}, "mean_interband_ε2_from_800_to_2500_nm": 52}, "structure": {"cell": {"a": 2.948, "b": 3.674, "c": 13.667}, "sites": [["Ag", "2a", 0, 0, 0], ["Zn", "4i", 0, 0, 0.2017], ["Zn", "4i", 0, 0, 0.3961]], "relaxed_in": "r²SCAN", "starting_structure": "a calculated one from the Alexandria database"}, "ground_state": {"method": "r²SCAN", "program": "dft", "energy_above_hull_meV_per_atom": 37, "magnetic_order": "none"}, "notes_on_the_results": {"notes": ["The free electrons' plasma energy is 8.72 eV (9.0 along a, 9.5 along b and 7.5 along c). The plasmon is given for light polarised along b, where the crystal conducts best. With the transitions between bands, the lowest plasmon lies at 10.76 eV, where that polarisation's ε₁ rises through zero and ε₂, with the free electrons' part, is 1.2.", "For light polarised along b, the ε₂ of the transitions between bands is already over 1 at 0.3 eV, the lowest energy that is looked at, so no onset is given. A clear window, in which it stays under 1 just above the plasmon, is looked for only where the plasmon lies under 5 eV.", "At 633 nm, by axis, ε is −35 + 9.4i along a, −31 + 17i along b and −20 + 23i along c. Depending on the polarisation, it reflects 92% along a, 85% along b and 74% along c, a contrast of 18 points.", "The absorption of a small sphere of it in water has no strong, clear peak between 0.5 and 5 eV, but rises to 191 μm² per μm³ by 5 eV. The sphere's plasmon needs ε₁ near −3.5 and a small ε₂.", "The remaining notes are on the crystal's structure and ground state.", "The crystal's relaxation began in space group P-1 with 5 atoms in the primitive cell, and ended within 0.03 Å of the higher symmetry of space group Immm."]}, "run_times": {"this_property": ["r²SCAN single point with independent-particle optics (5 atoms, 900 k-points, 450-point k-mesh for the optics, 59 bands, k·p interpolation between the k-points): 2.3 min on 4 vCPUs (Intel Xeon)."]}}